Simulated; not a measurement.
{"formula": "SrBi2Nb2O9", "space_group": "Cmc2_1", "property": "lattice thermal conductivity", "of": {"temperature_K": 600}, "method": {"name": "the phonons' Boltzmann equation with three-phonon, four-phonon and isotope scattering, and wave-like tunnelling between branches, on forces from r²SCAN", "program": "The DFT code, phono3py 4.13 and FourPhonon 1.3, with our own scripts for the force constants", "known_error": "In our tests near 300 K, some in PBEsol, crystals that were too anharmonic for this method or had imaginary modes came out at 0.3 to 4 times the measured value."}, "notes": ["The crystal is taken as perfectly ordered, and any mixing of its elements on one kind of site, as in a solid solution, would usually lower the conductivity, and greatly if their masses differ widely.", "Wavevectors q are in the reciprocal axes of the conventional cell.", "The vibrations are calculated without spin–orbit coupling, which can shift them with such heavy atoms."], "caution": "Some of these results are doubtful; see the notes after them.", "values": {"conductivity_W_per_m_K": null}, "structure": {"cell": {"a": 24.981, "b": 5.573, "c": 5.591}, "sites": [["Sr", "4a", 0, 0.25, 0], ["Bi", "8b", 0.1998, 0.2188, 0.078], ["Nb", "8b", 0.0835, 0.2504, 0.4966], ["O", "4a", 0, 0.297, 0.4636], ["O", "8b", 0.0675, 0.0188, 0.7378], ["O", "8b", 0.0847, 0.4754, 0.1987], ["O", "8b", 0.1567, 0.1833, 0.4613], ["O", "8b", 0.2501, 0.479, 0.2829]], "relaxed_in": "r²SCAN", "starting_structure": "a calculated one from the Materials Project"}, "ground_state": {"method": "r²SCAN", "program": "dft", "energy_above_hull_meV_per_atom": 0, "magnetic_order": "none"}, "notes_on_the_results": {"notes": ["The conductivity isn't settled, since at 600 K the calculated widths of its phonons are on average 13.4% of their frequencies, and we trust this perturbation theory only up to 8%. The fitted force constants give no imaginary phonon.", "The solution itself came to 1.26 W/(m K), as a mean over directions. That and the figures below may be far off, and count as no values. In our tests, crystals that were too anharmonic mostly came out at 0.4 to 0.9 times their measured conductivities, but CuI at 4 times. The force constants were fitted to the forces in 70 randomly displaced supercells, with Born charges found by perturbation theory with r²SCAN.", "By direction, the solution came to 0.98 W/(m K) along a, 1.37 along b and 1.42 along c.", "The heat capacity is 2.80 MJ/(m³ K). In displacements as large as classical thermal motion's, the cubic forces are 21% of the harmonic ones. The strongest bonds set that figure, which says little of a loosely held atom. Over all the modes, most of which carry little heat, the phonons' widths are on average 13.4% of their frequencies. Four-phonon collisions make 22% of the scattering of those that carry the heat.", "Half of the heat is carried by phonons below 158 cm⁻¹, and nine tenths below 612, in a spectrum that reaches 884. Half is carried by free paths of over 0.39 nm, in modes that hold 10% of the heat capacity. Half is carried by phonons that are faster than 1.7 km/s, and half by those that live longer than 0.26 ps. These medians follow whichever modes still carry the heat, so more scattering can raise them.", "By frequency, in steps of 100 cm⁻¹ from zero, the shares of the heat are 37, 18, 11, 10, 7, 7, 4 and 2%, with 5% above 800. By branch, counted from the lowest at each wavevector, the first 6 carry 7, 8, 9, 1, 1 and 2%, and the other 78 together 73%.", "These are the 8 modes with the largest shares of the heat on this mesh of 150 wavevectors, each with its number of equivalent wavevectors, its frequency, speed and lifetime, and their joint share: branch 3 at q = (1/3, 0, 0), ×2, 18 cm⁻¹, 3.6 km/s, 14 ps, 4.8%; branch 2 at q = (1/3, 0, 0), ×2, 12 cm⁻¹, 2.7 km/s, 14 ps, 2.6%; branch 1 at q = (1/3, 0, 0), ×2, 11 cm⁻¹, 2.7 km/s, 7.9 ps, 1.5%; branch 2 at q = (1/3, 0, 1/5), ×4, 30 cm⁻¹, 1.8 km/s, 2.3 ps, 1.4%; branch 1 at q = (1/3, 1/5, 0), ×4, 30 cm⁻¹, 1.7 km/s, 2.0 ps, 1.1%; branch 3 at q = (0, 1/5, 0), ×2, 46 cm⁻¹, 1.9 km/s, 2.8 ps, 1.1%; branch 2 at q = (0, 0, 1/5), ×2, 28 cm⁻¹, 2.0 km/s, 2.4 ps, 1.0%; branch 1 at q = (2/3, 0, 1/5), ×4, 32 cm⁻¹, 1.8 km/s, 1.6 ps, 0.7%. The modes nearest Γ also stand for the longer waves that the mesh misses, so their shares, and those of the lowest frequencies, depend on the mesh. The four-phonon rates are sampled at random, so the lifetime and share of a mode that is scattered mostly that way can be far off.", "It would be 9% higher without four-phonon scattering, the same with one isotope of each element, and the same by relaxation times, which treat every collision as resisting the flow. Tunnelling between modes gives 75% of it, or 0.95 W/(m K), which is left out of the shares of the heat above. In grains of 100 nm, whose walls scatter every phonon, it is 1.25 W/(m K), or 99% as much. That includes 0.95 W/(m K) of tunnelling, which was calculated again with the walls' scattering added to the modes' widths. Of the heat in those grains, tunnelling aside, half is carried below 165 cm⁻¹ and nine tenths below 613, and the lowest three branches carry 23%. With tunnelling, the conductivity within such a grain is 0.98 W/(m K) along a, 1.37 along b and 1.41 along c. Tunnelling isn't calculated again for the mean values without four-phonon scattering and with one isotope of each element, but is held at 0.95 W/(m K).", "By the fitted force constants, the lowest optical mode at Γ is 46 cm⁻¹, moving the atoms mostly along b, with 49% of its kinetic energy on Bi, 23% on Nb, 14% on O and 14% on Sr; and the lowest mode of the waves that double the cell, at the zone-boundary point q = (1, 0, 0), is 29 cm⁻¹, moving the atoms mostly along b, with 93% of its kinetic energy on Bi. Under 40 cm⁻¹ the fit can be off by tens of cm⁻¹, and can hide a weak instability. A mode can be low because its atoms are heavy, so these shares needn't show which atom is held most loosely.", "At 600 K its phonons are strongly damped. Heat then also shifts their frequencies, which is left out, and can change the value by a third or more.", "A separate calculation of its harmonic spectrum, by frozen waves, found no imaginary mode at its own wavevectors.", "The remaining notes are on the crystal's structure and ground state.", "Without spin–orbit coupling, a wide gap in r²SCAN of an oxide of Bi is typically within about 10% of the measured edge of absorption."]}, "run_times": {"this_property": ["Drawing of randomly displaced supercells: 3 s on 4 vCPUs (AMD EPYC).", "r²SCAN single point, 68 runs: from 10 s (112 atoms, 2 k-points) to 70 s (140 atoms, 2×2×2 k-mesh) on 16 vCPUs (AMD EPYC), summing to 25 min.", "r²SCAN single point, 6 runs (84 atoms, 2 k-points): 19 to 29 s each on 4 vCPUs (AMD EPYC), summing to 2.5 min.", "r²SCAN DFPT permittivity and Born charges with their ground state (28 atoms, 48 k-points, further k-points of its own for the field's response): 33 s on 16 vCPUs (AMD EPYC).", "phono3py and FourPhonon, phonon Boltzmann transport with three-phonon scattering and randomly sampled four-phonon processes, after a fit of force constants to given forces (28 atoms, 150 three-phonon q-points): 8.4 min on 16 vCPUs (AMD EPYC).", "Together these used 9.2 vCPU-hours."]}}